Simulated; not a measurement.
{"formula": "K3Ag2Cl6", "space_group": "I4/mmm", "property": "orbital make-up of the electronic states", "method": {"name": "r²SCAN+rVV10, with Löwdin's projections of the states", "program": "our DFT code", "known_error": "In our tests on 61 crystals, our DFT code and VASP agreed within 0.05 eV on a centre and 1 point on a share nine times in ten, but another choice of orbitals often changes a share by 10 to 60% of itself, and typically moves a centre by 0.1 eV, or by 0.3 for an early metal's d and 0.7 for a metal's p."}, "notes": ["Our DFT code projects the states on free atoms' orbitals, made orthogonal by Löwdin's method, and our own script averages over energy, so counts and shares are approximate.", "A shell's centre is the mean energy of the middle 80% of its filled states, over all its element's atoms, and its marks are the means around their 10% and 90% points. Its count includes its share of the bonds, so a formally empty shell has one too.", "Energies are from the Fermi level, and states are counted down to −12 eV, or −17 for K 3p and Cl 3p. A shell may have gaps between its marks, so its centre is a mean and needn't be a level. Weight in a distant band can pull a mark far out, and the centre too.", "Densities of states are of both spins, and are converged to about 5%, except beside narrow peaks and in dips. Those at the Fermi level are averaged over about 0.1 eV, so beside a steep edge they take in its tail.", "The empty d shell of K isn't projected on, though those of Ca, Sr and Ba are. So the other atoms' figures take in part of that weight, and can read up to about a fifth higher than they would beside one of those three.", "The rest of the states lies in shells that aren't named, such as most elements' outer s, or in no orbital, as between the atoms. Most metals' empty p shells aren't projected on, so their neighbours' counts and shares take in part of that weight."], "caution": "The crystal's structure or ground state is in some doubt; see the notes after the results.", "values": {"filled_shells": {"K 3p": {"electrons_per_atom": 6.0, "centre_eV": -12.39, "lower_mark_eV": -12.5, "upper_mark_eV": -12.3}, "Ag 4d": {"electrons_per_atom": 9.7, "centre_eV": -3.03, "lower_mark_eV": -4.7, "upper_mark_eV": -1.1}, "Cl 3p": {"electrons_per_atom": 5.7, "centre_eV": -2.29, "lower_mark_eV": -4.6, "upper_mark_eV": -0.8}}, "states_at_the_fermi_level_per_eV_per_atom": 0.12, "mean_states_per_eV_per_atom_in_ranges_from_the_fermi_level": {"−1.5 to 0 eV": 0.89, "−0.3 to 0 eV": 0.16, "0 to 0.3 eV": 0.11, "0 to 1.5 eV": 0.061}, "shares_at_the_fermi_level_percent": {"Cl 3p": 55, "Ag 4d": 41, "the rest": 4}, "states_at_the_fermi_level_per_eV_per_atom_of_its_element": {"Ag 4d": 0.26, "Cl 3p": 0.12}}, "structure": {"cell": {"a": 4.949, "c": 24.847}, "sites": [["K", "2a", 0, 0, 0], ["K", "4e", 0, 0, 0.1797], ["Ag", "4e", 0, 0, 0.4075], ["Cl", "4e", 0, 0, 0.3016], ["Cl", "8g", 0, 0.5, 0.079]], "relaxed_in": "r²SCAN+rVV10", "starting_structure": "a calculated one from the Alexandria database"}, "ground_state": {"method": "r²SCAN+rVV10", "program": "our DFT code", "energy_above_hull_meV_per_atom": 21, "magnetic_order": "none"}, "notes_on_the_results": {"notes": ["Within 1.5 eV of the Fermi level the density of states, per eV and atom and averaged over about 0.1 eV, is highest (1.63) at −1.35 eV. It stays above half of that from −2.23 to −0.58 eV, which reaches beyond those 1.5 eV. Within 1.5 eV of the Fermi level it is lowest (0.000) at the upper end of that range.", "The remaining notes are on the crystal's structure and ground state.", "By the formula's charges, there are holes on its Ag or its anions, which r²SCAN+rVV10 may spread too far. So the real crystal may have moments or a gap, as most other salts with such holes do in our calculations."]}, "run_times": {"this_property": ["Our DFT code, r²SCAN+rVV10 single point with density of states (11 atoms, 8×8×8 k-mesh, 14×14×14 k-mesh for the density of states): 38 s on 16 vCPUs (Intel Xeon)."]}}